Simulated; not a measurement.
{"formula": "FeAlF6", "space_group": "P-31c", "property": "magnetic ground state among collinear orders", "method": {"name": "r²SCAN+U (U = 2.5 eV on Fe)", "program": "dft", "known_error": "On oxides and halides with a U in our tests, it told rightly whether a magnet has a net moment or is an antiferromagnet in 158 of 184, missed measured ordered moments by 0.3 μB on average, and gave an order to 10 of 11 that really have none. Its competing phases and elements may have used any of our builds. Put on one zero, their energies agreed within 0.13 meV per atom in nine of ten, but about one magnetic run in fifty ended in another state."}, "notes": ["The moments are spins alone, and a site's is that within a sphere whose radius is about 0.4 of its atom's shortest bond.", "In our tests on five chlorides and bromides, the gap in r²SCAN with a U was up to 1.5 eV too narrow. We have tested no fluoride, whose gap may be several eV too narrow."], "caution": "Some of these results are doubtful; see the notes after them.", "structure": {"cell": {"a": 4.797, "c": 8.834}, "sites": [["Fe", "2c", "1/3", "2/3", 0.25], ["Al", "2b", 0, 0, 0], ["F", "12i", 0.0319, 0.3223, 0.1187]], "relaxed_in": "r²SCAN+U (U = 2.5 eV on Fe)", "starting_structure": "a calculated one from the Alexandria database"}, "values": {"magnetic_order": "antiferromagnetic", "kind_of_order_is_decided_in_this_method": true, "net_moment_μB_per_formula_unit": 0.0, "site_moments_μB": {"Fe": [4.13, -4.13], "F": [0.08, -0.08]}, "list_of_orders": [{"order": "the ground state's order (spins opposed in none of the Fe–Fe pairs at 4.80 Å and all at 5.21 Å)", "energy_meV_per_magnetic_atom": -2.2}, {"order": "spins opposed in 2/3 of the Fe–Fe pairs at 4.80 Å and 2/3 at 5.21 Å", "energy_meV_per_magnetic_atom": -1.5}, {"order": "spins opposed in 2/3 of the Fe–Fe pairs at 4.80 Å and half at 5.21 Å", "energy_meV_per_magnetic_atom": -1.2}, {"order": "spins opposed in none of the Fe–Fe pairs at 4.80 Å and half at 5.21 Å", "energy_meV_per_magnetic_atom": -1.1}, {"order": "parallel spins", "energy_meV_per_magnetic_atom": 0}]}, "ground_state": {"method": "r²SCAN+U", "program": "dft", "energy_above_hull_meV_per_atom": 30}, "notes_on_the_results": {"notes": ["By their coarse meshes of k-points, the list's energies can be several meV off.", "Another structure of this formula, one from Alexandria in space group R-3, lies 17 meV per atom below the crystal.", "Spins are parallel out to 4.80 Å, and opposed in all of the Fe–Fe pairs at 5.21 Å and in all at 7.08 Å. The spins form alternating (001) layers, 4.4 Å apart.", "This is the lowest state found from seven collinear starts. The list's distances and energies, per Fe, are from rougher runs with fewer k-points, on the structure relaxed from parallel spins. With the full k-points, and relaxed only where that promised a gain, this state lies 2.2 meV per Fe below parallel spins. Relaxing this order promised next to no gain, so its structure is the one to which the parallel start relaxed. The list leaves out further states, from −0.8 up."]}}